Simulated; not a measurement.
{"formula": "Y5Ru2", "space_group": "C2/c", "property": "orbital make-up of the electronic states", "method": {"name": "r²SCAN, with Löwdin's projections of the states", "program": "our DFT code", "known_error": "In our tests on 61 crystals, our DFT code and VASP agreed within 0.05 eV on a centre and 1 point on a share nine times in ten, but another choice of orbitals often changes a share by 10 to 60% of itself, and typically moves a centre by 0.1 eV, or by 0.3 for an early metal's d and 0.7 for a metal's p."}, "notes": ["Our DFT code projects the states on free atoms' orbitals, made orthogonal by Löwdin's method, and our own script averages over energy, so counts and shares are approximate.", "A shell's centre is the mean energy of the middle 80% of its filled states, over all its element's atoms, and its marks are the means around their 10% and 90% points. Its count includes its share of the bonds, so a formally empty shell has one too.", "Energies are from the Fermi level, and states are counted down to −12 eV, or −17 for Y 4d. A shell may have gaps between its marks, so its centre is a mean and needn't be a level. Weight in a distant band can pull a mark far out, and the centre too.", "Densities of states are of both spins, and are converged to about 5%, except beside narrow peaks and in dips. Those at the Fermi level are averaged over about 0.1 eV, so beside a steep edge they take in its tail.", "The rest of the states lies in shells that aren't named, such as most elements' outer s, or in no orbital, as between the atoms. Most metals' empty p shells aren't projected on, so their neighbours' counts and shares take in part of that weight.", "The d shell of Y is wide enough to take in part of the neighbours' states, so its weight in the filled states and at the Fermi level can be too high."], "structure": {"cell": {"a": 15.845, "b": 6.387, "c": 7.27, "beta": 97.19}, "sites": [["Y", "4e", 0, 0.0765, 0.25], ["Y", "8f", 0.0935, 0.3904, 0.9115], ["Y", "8f", 0.2156, 0.0758, 0.3153], ["Ru", "8f", 0.1113, 0.2163, 0.5765]], "relaxed_in": "r²SCAN", "starting_structure": "a calculated one from the Materials Project"}, "values": {"filled_shells": {"Y 4d": {"electrons_per_atom": 1.9, "centre_eV": -1.72, "lower_mark_eV": -2.8, "upper_mark_eV": -0.3}, "Ru 4d": {"electrons_per_atom": 7.6, "centre_eV": -1.98, "lower_mark_eV": -2.7, "upper_mark_eV": -1.2}}, "states_at_the_fermi_level_per_eV_per_atom": 0.77, "mean_states_per_eV_per_atom_in_ranges_from_the_fermi_level": {"−1.5 to 0 eV": 0.69, "−0.3 to 0 eV": 0.72, "0 to 0.3 eV": 0.84, "0 to 1.5 eV": 1.04}, "shares_at_the_fermi_level_percent": {"Y 4d": 71, "Ru 4d": 11, "the rest": 18}, "states_at_the_fermi_level_per_eV_per_atom_of_its_element": {"Y 4d": 0.77, "Ru 4d": 0.3}}, "ground_state": {"method": "r²SCAN", "program": "our DFT code", "energy_above_hull_meV_per_atom": 0, "magnetic_order": "none"}, "notes_on_the_results": {"notes": ["Within 1.5 eV of the Fermi level the density of states, per eV and atom and averaged over about 0.1 eV, is highest (1.43) at the lower end of that range. Within 1.5 eV of the Fermi level it is lowest (0.44) at −0.55 eV."]}, "run_times": {"this_property": ["Our DFT code, r²SCAN single point with density of states (14 atoms, 180 k-points, 1,089-point k-mesh for the density of states): 66 s on 16 vCPUs (AMD EPYC)."]}}